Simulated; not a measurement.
{"material": "amorphous Sn₇₉Al₇In₇Zn₇ oxide", "nominal_atomic_percent": {"Al": 2.45, "In": 2.45, "O": 65.03, "Sn": 27.62, "Zn": 2.45}, "how_its_cells_were_made": "The learned potential PET-MAD-S 1.6 cooled 6 melts of about 100 atoms (starting temperature 3200 to 3600 K) at 70 to 79 K/ps, with its pressure corrected to DFT's, to 45% of their starting temperature, and then to 300 K in a few ps. VASP, in r²SCAN+rVV10 without spin, then relaxed each glass's atoms and volume at 0 K. Springs kept the hot anions from pairing. So fast a quench leaves more disorder than a real glass has, and the composition may really crystallise or unmix.", "cell": "Number 2 of 6. One cell's values scatter about the glass's.", "atoms_in_the_cell": {"Al": 3, "In": 3, "O": 65, "Sn": 27, "Zn": 2}, "structure": {"method": "A learned potential's quench, last relaxed in r²SCAN+rVV10 by our DFT code.", "cubic_cell_side_angstrom": 10.674, "positions_angstrom": {"Al": [[6.33, 0.5, 6.62], [7.84, 0.93, 9.8], [3.39, 5.85, 10.47]], "In": [[4.12, 1.92, 8.37], [3.48, 9.67, 6.33], [3.07, 9.82, 0.2]], "O": [[1.0, 1.73, 1.59], [7.54, 1.07, 5.29], [4.5, 3.23, 9.98], [10.47, 1.89, 4.89], [1.59, 10.56, 6.73], [7.11, 10.16, 3.02], [3.1, 1.03, 10.01], [8.4, 3.73, 6.47], [1.43, 9.49, 1.5], [8.39, 3.31, 3.59], [10.48, 1.94, 7.77], [2.19, 0.92, 4.39], [5.16, 7.12, 8.47], [6.89, 9.36, 6.78], [0.6, 6.32, 7.62], [9.92, 4.51, 8.9], [10.63, 8.13, 5.52], [10.04, 8.84, 8.35], [2.1, 6.55, 2.76], [6.91, 4.54, 1.47], [1.48, 9.69, 9.44], [5.04, 5.84, 0.35], [1.15, 3.09, 9.84], [4.88, 10.51, 7.82], [7.97, 7.38, 8.24], [2.69, 5.56, 8.87], [6.81, 0.82, 0.64], [10.11, 4.04, 1.34], [0.05, 7.22, 10.33], [7.95, 8.31, 4.7], [4.2, 4.56, 6.94], [7.1, 8.03, 1.44], [2.39, 2.59, 7.41], [4.97, 10.61, 5.08], [5.03, 8.04, 2.93], [7.51, 9.61, 9.64], [4.96, 9.14, 10.41], [3.56, 3.12, 4.66], [7.71, 6.2, 3.14], [2.6, 7.47, 0.02], [4.64, 7.79, 5.66], [2.57, 4.67, 0.9], [6.59, 4.72, 8.49], [9.69, 10.4, 6.35], [10.2, 9.89, 3.31], [8.27, 6.2, 10.52], [4.5, 5.53, 3.37], [9.17, 1.4, 2.2], [8.96, 6.26, 6.26], [5.45, 2.08, 6.77], [6.37, 5.17, 5.25], [4.26, 10.55, 2.0], [7.88, 2.75, 10.07], [7.62, 1.02, 7.95], [5.73, 2.31, 3.69], [9.95, 7.09, 2.25], [2.48, 6.18, 5.39], [2.42, 9.04, 4.52], [1.36, 3.65, 3.67], [9.76, 0.72, 10.07], [0.74, 4.2, 6.27], [2.78, 8.09, 7.57], [9.27, 9.25, 0.97], [10.1, 5.22, 4.1], [3.6, 2.6, 2.12]], "Sn": [[10.34, 2.89, 2.99], [8.37, 5.29, 8.0], [2.98, 4.41, 2.88], [6.31, 4.05, 10.3], [8.97, 1.79, 6.5], [1.3, 7.74, 8.83], [0.67, 10.03, 4.96], [0.45, 6.14, 5.59], [5.27, 3.63, 5.58], [10.5, 0.12, 1.31], [8.83, 8.08, 10.0], [5.95, 8.87, 8.59], [3.45, 7.38, 4.04], [5.91, 6.36, 2.08], [4.04, 1.14, 3.56], [8.63, 8.57, 2.86], [8.81, 5.46, 1.59], [1.7, 2.59, 5.51], [7.47, 1.48, 3.29], [3.89, 6.44, 7.12], [0.22, 0.08, 8.28], [8.25, 4.97, 4.79], [8.8, 8.46, 6.56], [6.04, 9.81, 1.29], [2.6, 2.62, 0.4], [1.18, 4.25, 8.22], [1.04, 7.53, 1.4]], "Zn": [[9.84, 3.0, 10.19], [6.08, 8.91, 4.7]]}}, "density": {"method": "The volume that VASP's r²SCAN+rVV10 gave after the learned potential's quench.", "known_error": "It was 4% from the measured density (root mean square) in 45 oxide glasses and dense films.", "g_per_cm3": 6.56}, "thermal_conductivity": {"method": "Calculated by the harmonic theory of Allen and Feldman, in r²SCAN+rVV10 without spin, by our plane-wave PAW DFT code. That relaxed the cell's atoms again at its volume, to 0.003 eV/Å, and found its force constants by perturbation theory, at 500 eV and Γ. They were interpolated to 4×4×4 wavevectors, with the long-ranged forces of the Born charges. A mode's diffusivity sums its couplings to the others by the heat flux, and we gave that sum's delta function a Gaussian's standard deviation of 1.1 meV, which is four spacings of the lower half of the modes. The modes have Bose–Einstein statistics, and the structure is frozen at every temperature. Anharmonicity, the long free paths of sound waves, any electrons' heat and a film's interfaces are left out.", "known_error": "It usually reads low, and it failed its check on films. For about 55 bulk oxide glasses at room temperature, it gave a median 0.8 of the measured value, and 0.65 to 1.1 for eight in ten. About a quarter of those were measured as diffusivities, which we multiplied by our own heat capacities. For 19 oxide and nitride films the median was 0.8 too, but that range was 0.5 to 1.6, and it predicted the changes between one laboratory's films no better than assuming none. In–Zn and In–Ga–Zn oxides read 0.45 to 0.75, and no oxide of Hf or Zr could be checked. Other temperatures are nearly unchecked, and the cold values can be much lower still, as Si₃N₄'s was at 100 K.", "at_300_k_w_per_m_k": 0.825, "along_x_y_and_z_at_300_k_w_per_m_k": [0.87, 0.776, 0.829], "by_temperature_w_per_m_k": {"100 K": 0.435, "150 K": 0.587, "200 K": 0.695, "250 K": 0.771, "300 K": 0.825, "400 K": 0.892, "500 K": 0.929, "600 K": 0.951}}, "dielectric_response": {"method": "Perturbation theory in r²SCAN+rVV10 by our DFT code, on a shifted 2×2×2 mesh, with the ions' part from the harmonic modes at Γ. One soft mode can dominate that part in a cell.", "known_error": "These weren't themselves checked against measurements. In 356 oxide cells both constants were a median 2% above those of a method in VASP, whose static constant erred by about 25% against measured oxides. That one was 1.6 to 1.8 times too high for five of nine films with much La or Zr, and only 0.4 to 0.6 of the four highest measured constants, those of Nb₂O₅, SrTa₂O₆, LaLuO₃ and a bismuth borate.", "electronic_dielectric_constant": 4.32, "static_dielectric_constant": 15.8, "mean_born_charges_e": {"Al": 3.07, "In": 3.38, "O": -2.09, "Sn": 4.13, "Zn": 2.37}}, "run_times": ["r²SCAN+rVV10 relaxation, perturbation theory with a field and Allen–Feldman sums in our DFT code (100 atoms): 582 s on 16 vCPUs (AMD EPYC)."]}